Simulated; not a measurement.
{"formula": "BeSiAs2", "space_group": "I-42d", "property": "point defect", "of": {"defect": "Al on Si's site"}, "method": {"name": "r²SCAN supercell at one k-point, searched from several starting structures in PBEsol, corrected for its size, and set against HSE06's band edges", "program": "VASP 6.6.1, with our DFT code for the band edges and the permittivity, and pydefect 0.10.1 for the correction", "known_error": "Twenty-four acceptors' levels were 0.26 eV from measured ones on average, and mostly too deep; formation energies were 0.5 eV off for Schottky and Frenkel pairs, nearly all in halides, and a like calculation of neutral oxygen vacancies was 0.8 eV off."}, "notes": ["Charges from +1 to −1 were calculated, in a supercell of 48 atoms whose images lie 10.0 Å apart. There, at one mean-value k-point, away from Γ, VASP relaxed six defect structures with PBEsol, and then, with r²SCAN, the best at each charge that the defect held. A relaxation stops, often at its first step in the second functional, once it is predicted to gain under 4 meV more in the first or 8 meV in the second, and that gain is counted. One that runs out of steps may have up to 50 meV left. The size correction (after Kumagai and Oba) uses a static permittivity of 10.5 to 10.8 by axis.", "Only the nearest neighbours are listed, so longer bonds may be left out.", "The remaining notes are on the crystal's structure and ground state.", "The gap in r²SCAN is typically 20 to 30% too narrow, by our tests."], "values": {"host_band_gap_eV": 1.66, "stable_charges": [0, -1], "transition_levels": [{"charges": "0/-1", "above_valence_band_eV": 0.06, "below_conduction_band_eV": 1.6, "kind": "shallow acceptor"}], "formation_energy_with_fermi_level_at_valence_band_top_eV": {"0": 0.74, "-1": 0.8}, "formation_energy_with_fermi_level_in_mid_gap_eV": -0.03, "growth_for_these_energies": {"favours_the_defect": "most", "chemical_potentials_from_elements_at_0_K_eV": {"Al": -0.94, "Si": -0.47}, "in_equilibrium_with": ["solid BeAs₂ (structure by analogy)", "solid AlAs from the Materials Project", "solid Be₃As₂ from our own calculations"]}}, "structure": {"cell": {"a": 5.334, "c": 10.646}, "sites": [["Be", "4a", 0, 0, 0], ["Si", "4b", 0, 0, 0.5], ["As", "8d", 0.2331, 0.25, 0.125]], "relaxed_in": "r²SCAN", "starting_structure": "a calculated one from the Materials Project"}, "ground_state": {"method": "r²SCAN", "program": "our DFT code", "energy_above_hull_meV_per_atom": 0, "magnetic_order": "none"}, "notes_on_the_results": {"notes": ["Aligned by the mean electrostatic potential, HSE06's valence-band top lies 0.24 eV below r²SCAN's, and its conduction-band bottom 0.10 eV above r²SCAN's, whose gap is 1.32 eV with the supercell's settings. Unless it is said below, a deep level stays put while those edges move, so its depth changes by that edge's shift.", "The level (0/−1) is shallow: no deeper state of its hole was found by a search that began in PBEsol, and a hydrogen-like model with a calculated band mass of 0.47 free-electron masses binds it by roughly 0.057 eV.", "At a charge of −1, it has 4 As at 2.41 Å, where Si had 4 As at 2.36 Å.", "With the Fermi level less than 0.86 eV below the conduction-band bottom its energy is below zero, so it would form until it had pushed the Fermi level back."]}, "run_times": {"this_property": ["Our DFT code, r²SCAN single point (8 atoms, 75 k-points): 7 s on 4 vCPUs (AMD EPYC).", "Our DFT code, HSE06 single point with band energies (8 atoms, 5×5×5 k-mesh, bands at 2 k-points): 38 s on 16 vCPUs (AMD EPYC).", "Our DFT code, r²SCAN single point with band energies (8 atoms, 147 k-points, bands at 4 k-points): 8 s on 4 vCPUs (AMD EPYC).", "Our DFT code, r²SCAN DFPT Γ-point phonons, permittivity and Born charges with their ground state (8 atoms, 147 k-points, further k-points of its own for the field's response): 25 s on 16 vCPUs (AMD EPYC).", "pydefect, finite-size charge corrections, 5 runs: 2 to 3 s each on 4 vCPUs, summing to 14 s.", "Its runs, timed or not, include those on the perfect crystal, and any on an element, but not those behind its hull of competing phases."]}}